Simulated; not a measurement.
{"formula": "Ca3Al3TaSi2O14", "space_group": "P321", "property": "band gap", "method": {"name": "HSE06, without phonons or spin–orbit coupling, but for the values that name the coupling", "program": "dft", "known_error": "In our tests on 35 oxides of early transition metals to which it gave over 4 eV, HSE06's gap was always wider than the measured one, mostly an edge of absorption, by 1.0 eV on average."}, "notes": ["HSE06's band edges were sought on its k-mesh, at points where the ground state's bands lie at or near their edges, and where its own levels pointed to a narrower gap. So a place that symmetry doesn't fix is usually taken from those bands, and is only rough.", "The change that spin–orbit coupling makes to the gap is from HSE06 made self-consistent with it.", "Coordinates of k are in the reciprocal axes of the conventional cell."], "values": {"band_gap_eV": 6.43, "gap_type": "indirect", "valence_top_at": "near k = (0, 0, 0.33)", "conduction_bottom_at": "Γ", "least_direct_gap_eV": 6.52, "least_direct_gap_at": "Γ", "band_gap_with_spin_orbit_eV": 6.39, "least_direct_gap_with_spin_orbit_eV": 6.48}, "structure": {"cell": {"a": 8.02, "c": 4.909}, "sites": [["Ca", "3e", 0.4231, 0, 0], ["Al", "3f", 0.7428, 0, 0.5], ["Ta", "1a", 0, 0, 0], ["Si", "2d", "1/3", "2/3", 0.456], ["O", "2d", "1/3", "2/3", 0.7816], ["O", "6g", 0.0918, 0.227, 0.7586], ["O", "6g", 0.1551, 0.6833, 0.3199]], "relaxed_in": "r²SCAN", "starting_structure": "a calculated one from the Materials Cloud three-dimensional crystals database, as copied in the data set Massive Atomic Diversity"}, "ground_state": {"method": "r²SCAN", "program": "dft", "energy_above_hull_meV_per_atom": 13, "band_gap_eV": 5.28, "band_gap_with_spin_orbit_eV": 5.23, "magnetic_order": "none"}, "run_times": {"this_property": ["HSE06 single point with band energies, 2 runs (23 atoms): 42 s (16 k-points, bands at 1 k-point) and 1.7 min (36 k-points, bands at 4 k-points) on 16 vCPUs (AMD EPYC).", "HSE06+SOC single point with band energies (23 atoms, 16 k-points, bands at 1 k-point): 2.5 min on 16 vCPUs (AMD EPYC).", "Together these used 79 vCPU-minutes."]}}